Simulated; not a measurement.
{"formula": "SrCuSF", "space_group": "P4/nmm", "property": "point defect", "of": {"defect": "Cu vacancy"}, "method": {"name": "DD-RSH-CAM supercell at one k-point, with the atoms held where r²SCAN left them after a search in PBEsol, and corrected for its size", "program": "VASP 6.6.1, with our DFT code for the band gap and the permittivities, and pydefect 0.10.1 for the correction", "known_error": "This sort of defect wasn't checked systematically, but donors' levels deeper than 0.1 eV were 0.4 eV from measured ones on average, and anion vacancies' 0.2 eV."}, "notes": ["Charges from +1 to −1 were calculated, in a supercell of 64 atoms whose images lie 11.1 Å apart. There, at one mean-value k-point, away from Γ, VASP relaxed seven defect structures with PBEsol, and then, with r²SCAN, the best at each charge that the defect held. A relaxation stops, often at its first step in the second functional, once it is predicted to gain under 4 meV more in the first or 8 meV in the second, and that gain is counted. One that runs out of steps may have up to 50 meV left. The size correction (after Kumagai and Oba) uses a static permittivity of 10.9 to 13.3 by axis.", "A shallow level's depth isn't the hybrid's own, since the model takes its mass and permittivity from the study in r²SCAN.", "The remaining notes are on the crystal's structure and ground state.", "r²SCAN puts Cu's and Ag's filled d levels too high, so such a compound's gap is typically 0.6 to 1.1 eV too narrow, and can close."], "caution": "Some of these results are doubtful; see the notes after them.", "structure": {"origin_choice": 2, "cell": {"a": 3.935, "c": 8.664}, "sites": [["Sr", "2c", 0.25, 0.25, 0.3308], ["Cu", "2a", 0.75, 0.25, 0], ["S", "2c", 0.25, 0.25, 0.8396], ["F", "2b", 0.75, 0.25, 0.5]], "relaxed_in": "r²SCAN", "starting_structure": "a calculated one from the Materials Project"}, "values": {"host_band_gap_eV": 3.93, "stable_charges": [0, -1], "transition_levels": [{"charges": "0/-1", "above_valence_band_eV": 0.14, "below_conduction_band_eV": 3.79, "kind": "shallow acceptor"}]}, "ground_state": {"method": "r²SCAN", "program": "our DFT code", "energy_above_hull_meV_per_atom": 0, "magnetic_order": "none"}, "notes_on_the_results": {"notes": ["VASP then ran DD-RSH-CAM on two of the defect's structures and on the perfect cell, with the atoms held. Those are the states that were stable in r²SCAN or might become so, and the hybrid hasn't tested any other charge. The valence-band top is the perfect cell's highest level, moved by r²SCAN's step from its k-point to the true top, and the gap of 3.9 eV is DD-RSH-CAM's by our DFT code. DD-RSH-CAM's share of exact exchange falls from 100% at short range to 20% at long range, which is the inverse of the crystal's electronic permittivity, and is half way between at 0.4 Å. In our tests DD-RSH-CAM gives Cu₂O its measured gap, but makes those of CuCl, CuBr and CuI 0.5 to 0.8 eV too wide.", "As the Fermi level rises through the gap, the defect's charge goes from 0 to −1. (0/−1) is shallow: no deeper state of its hole was found, and a hydrogen-like model with a calculated band mass of 1.6 free-electron masses binds it by roughly 0.14 eV. No positive state was found to be stable in the gap.", "Counting from the valence-band top, the study from r²SCAN's energies, in HSE06's gap of 2.9 eV, has (0/−1) shallow, about 0.14 eV from the valence-band top by a hydrogen-like model.", "At a charge of −1, its 4 nearest S (at first 2.41 Å away) move about 0.05 Å outwards, and its 4 nearest Cu (at first 2.78 Å away) move about 0.05 Å inwards.", "In DD-RSH-CAM some of the charge is in a band at a charge of 0, so that state is left out.", "These further numbers aren't settled. A state at a charge of 0 isn't counted, since some of the charge is in a band. If it is counted, then by DD-RSH-CAM's own states, at 0 and −1, (0/−1) lies 0.51 eV above the valence-band top. The energy of so spread a hole depends on the cell. At its one k-point, the perfect crystal's highest filled level lies 0.06 eV below the valence-band top, and the hole gains up to 0.36 eV by exchange with itself."]}, "run_times": {"this_property": ["Our DFT code, r²SCAN DFPT permittivity and Born charges with their ground state (8 atoms, 100 k-points, further k-points of its own for the field's response): 38 s on 4 vCPUs (AMD EPYC).", "Our DFT code, RPA@r²SCAN dielectric matrix at one q-point with its ground state (8 atoms, 4 k-points, 1,204 empty bands, 150 eV screening cutoff): 20 s on 16 vCPUs (AMD EPYC).", "Our DFT code, DD-RSH-CAM single point (8 atoms, 64 k-points): 21 s on 16 vCPUs (AMD EPYC).", "Our DFT code, r²SCAN single point (8 atoms, 64 k-points): 7 s on 4 vCPUs (AMD EPYC).", "Our DFT code, HSE06 single point (8 atoms, 64 k-points): 14 s on 16 vCPUs (AMD EPYC).", "Our DFT code, r²SCAN single point with band energies (8 atoms, 128 k-points, bands at 4 k-points): 9 s on 4 vCPUs (AMD EPYC).", "Our DFT code, r²SCAN DFPT Γ-point phonons, permittivity and Born charges with their ground state (8 atoms, 100 k-points, further k-points of its own for the field's response): 30 s on 16 vCPUs (AMD EPYC).", "pydefect, finite-size charge corrections, 7 runs: 2 s each on 4 vCPUs, summing to 14 s.", "Its runs, timed or not, include those on the perfect crystal, and the semilocal search for the defect's structures."]}}